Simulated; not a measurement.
{"formula": "Cs3AuSn4", "space_group": "Pmmn", "property": "electric field gradients and quadrupole couplings", "method": {"name": "r²SCAN", "program": "dft", "known_error": "These runs use's own PAW data, which differ from the ground state's."}, "notes": ["The gradients are for atoms at rest. Vzz is the tensor's principal value of largest size. A coupling is the size of eQVzz/h, for the isotope's tabulated quadrupole moment Q (Stone, IAEA, INDC(NDS)-0833, 2021). A site's number counts its element's sites in the structure's order.", "Spin–orbit coupling is left out, which can move the gradients at and beside Au and Sn. In our tests it moved some heavy elements' by next to nothing, and Bi's in Bi₂Se₃ by over half.", "The remaining notes are on the crystal's structure and ground state.", "In an intermetallic compound, boride, carbide or silicide of a transition metal, the gap in r²SCAN can be too wide as well as too narrow."], "structure": {"origin_choice": 2, "cell": {"a": 7.584, "b": 13.907, "c": 6.654}, "sites": [["Cs", "2a", 0.25, 0.25, 0.0516], ["Cs", "4e", 0.25, 0.01, 0.6642], ["Au", "2b", 0.25, 0.75, 0.8121], ["Sn", "4e", 0.25, 0.639, 0.164], ["Sn", "4f", 0.5461, 0.25, 0.5407]], "relaxed_in": "r²SCAN", "starting_structure": "a calculated one from the Alexandria database"}, "values": {"sites": {"Cs1": {"Vzz_1e21_V_per_m2": 12.2, "asymmetry": 0.66, "isotope": "133Cs", "quadrupole_coupling_size_MHz": 1.01, "highest_NQR_line_MHz": 0.207}, "Cs2": {"Vzz_1e21_V_per_m2": -6.8, "asymmetry": 0.19, "isotope": "133Cs", "quadrupole_coupling_size_MHz": 0.564, "highest_NQR_line_MHz": 0.12}, "Au": {"Vzz_1e21_V_per_m2": -41.0, "asymmetry": 0.12, "Vzz_axis": "along c", "isotope": "197Au", "quadrupole_coupling_size_MHz": 542, "highest_NQR_line_MHz": 272}, "Sn1": {"Vzz_1e21_V_per_m2": 6.45, "asymmetry": 0.22}, "Sn2": {"Vzz_1e21_V_per_m2": 6.13, "asymmetry": 0.26}}}, "ground_state": {"method": "r²SCAN", "program": "dft", "energy_above_hull_meV_per_atom": 0, "magnetic_order": "none"}, "notes_on_the_results": {"notes": ["By Löwdin's projections in the DFT code, Au's d orbitals hold 9.69 electrons, and dxy + dx²−y² − (dxz + dyz)/2 − dz² is +0.09, with z along the axis of Vzz. These counts move charge from anions to cations, so they compare only between sites with like neighbours, and to about 0.03 electron. A positive imbalance makes Vzz more positive, but uneven p orbitals, which aren't counted, often outweigh it.", "The gradient at Au is less sure than the known error says. Those of linear gold(I) were 11 to 38% too small, and those of square-planar gold(III) up to 1.9 mm/s off, most of all where the measured one is near zero."]}, "run_times": {"this_property": ["r²SCAN single point with electric field gradients (16 atoms, 72 k-points): 50 s on 4 vCPUs (Intel Xeon).", "r²SCAN single point (16 atoms, 72 k-points): 69 s on 4 vCPUs (Intel Xeon).", "Together these used 7.9 vCPU-minutes."]}}